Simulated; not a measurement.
{"formula": "Ce2CS", "space_group": "R-3m", "property": "magnetic ground state among collinear orders", "method": {"name": "r²SCAN", "program": "dft", "known_error": "On compounds of Ce, Yb and the actinides in our tests, it told rightly whether a magnet has a net moment or is an antiferromagnet in 29 of 41, and gave moments to 30 of 43 that have no magnetic order. Its competing phases and elements may have used any of our builds. Put on one zero, their energies agreed within 0.13 meV per atom in nine of ten, but about one magnetic run in fifty ended in another state."}, "notes": ["The moments are spins alone, and a site's is that within a sphere whose radius is about 0.4 of its atom's shortest bond.", "r²SCAN leaves the 4f electron of trivalent Ce at the Fermi level, which can make an insulator a metal. A partly filled 4f shell has several states in r²SCAN, and a calculation can end in one that is up to 0.1 eV per atom above the lowest.", "r²SCAN can give a metal moments that are too large, or that the real one lacks, and can choose the wrong order.", "The moment on Ce is the spin alone, without the orbital moment, which opposes the spin and is usually larger."], "caution": "Some of these results are doubtful; see the notes after them.", "structure": {"cell": {"a": 3.861, "c": 19.819}, "sites": [["Ce", "6c", 0, 0, 0.2621], ["C", "3a", 0, 0, 0], ["S", "3b", 0, 0, 0.5]], "relaxed_in": "r²SCAN", "starting_structure": "a calculated one, made by putting other elements into a structure from the Materials Project or the Crystallography Open Database and relaxing it with the learned potential PET-OMat"}, "values": {"magnetic_order": "antiferromagnetic", "kind_of_order_is_decided_in_this_method": false, "net_moment_μB_per_formula_unit": 0.0, "site_moments_μB": {"Ce": [0.75, -0.75], "C": [0.08, -0.08]}, "list_of_orders": [{"order": "the ground state's order (spins opposed in none of the Ce–Ce pairs at 3.60 Å, all at 4.39 Å and all at 5.85 Å)", "energy_meV_per_magnetic_atom": -1.2}, {"order": "parallel spins", "energy_meV_per_magnetic_atom": 0}, {"order": "spins opposed in all of the Ce–Ce pairs at 3.60 Å, none at 4.39 Å and none at 5.85 Å", "energy_meV_per_magnetic_atom": 3.8}, {"order": "spins opposed in all of the Ce–Ce pairs at 3.60 Å, all at 4.39 Å and all at 5.85 Å", "energy_meV_per_magnetic_atom": 5.4}]}, "ground_state": {"method": "r²SCAN", "program": "dft", "energy_above_hull_meV_per_atom": 0}, "notes_on_the_results": {"notes": ["By their coarse meshes of k-points, the list's energies can be several meV off.", "The magnetic order is undecided, since the lowest states are too close to rank with confidence. One of them has a net moment of 1.7 μB per formula unit, and the values are for another. Spins are parallel out to 3.86 Å, and opposed in all of the Ce–Ce pairs at 4.39 Å and in none at 5.28 Å. The spins form (001) layers 2.8 to 3.8 Å apart, two up and two down. The pairs that S bridges at over 140° are Ce–S–Ce at 5.85 Å (180°), all opposed.", "This is the lowest state found from nine collinear starts. The list's distances and energies, per Ce, are from rougher runs with fewer k-points, on the structure relaxed from parallel spins. With the full k-points, and relaxed only where that promised a gain, this state lies 0.6 meV per Ce below parallel spins. Relaxing this order promised next to no gain, so its structure is the one to which the parallel start relaxed. The list leaves out further states, from +5.6 up."]}}